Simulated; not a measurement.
{"formula": "LiGaTe2", "space_group": "I-42d", "property": "an insulator's gap by self-consistent GW, the same whatever the starting functional", "method": {"name": "QSGW, starting from the crystal as relaxed in r²SCAN+rVV10", "program": "VASP 6.6.1; our DFT code", "as_run": ["QSGW, by VASP on top of our DFT code's G₀W₀, on the structure that r²SCAN+rVV10 relaxed in our DFT code, without spin–orbit coupling or phonons. Starting from HSE06, the levels and orbitals are iterated in both G and the screening."], "by_quantity": ["band gap, least direct gap: QSGW"], "in_general": "Quasiparticle self-consistent GW iterates the levels and orbitals until they reproduce themselves, so it doesn't depend on the starting functional. Its screening lacks the attraction between electrons and holes and is too weak, so its gaps were 0.55 eV wider than measured ones on average over 154 crystals (Großmann and colleagues, 2025). Spin–orbit coupling and phonons, which both narrow gaps, are left out. Our DFT code calculates the first step and VASP the further cycles. Our own scripts extrapolate the first step in plane waves and k-points, add the cycles' change, corrected for their coarse mesh, and interpolate onto denser bands."}, "notes": ["QSGW, by VASP on top of our DFT code's G₀W₀, on the structure that r²SCAN+rVV10 relaxed in our DFT code, without spin–orbit coupling or phonons. Starting from HSE06, the levels and orbitals are iterated in both G and the screening."], "values": {"band_gap_by_QSGW_in_eV": 3.36, "least_direct_gap_by_QSGW_in_eV": 3.44}, "structure": {"cell": {"a": 6.335, "c": 11.754}, "sites": [["Li", "4a", 0, 0, 0], ["Ga", "4b", 0, 0, 0.5], ["Te", "8d", 0.2654, 0.25, 0.125]], "relaxed_in": "r²SCAN+rVV10", "starting_structure": "a calculated one from the Materials Project"}, "notes_on_the_results": {"notes": ["Band gap by QSGW: 3.36 eV, indirect, from Γ to the zone-boundary point k = (0, 0, 1). The least direct gap is 3.44 eV, at Γ. Here k is in the reciprocal axes of the conventional cell.", "Between the two edge states HSE06 gives a gap of 2.50 eV, one step of GW from it gives 3.10 and QSGW gives 3.36.", "Spin–orbit coupling narrows r²SCAN's gap by 0.22 eV, which isn't included."], "on_the_method": {"caveats": ["The numerical error is about ±0.08 eV, its largest part from the first step's extrapolations."], "uncertainty_of_the_calculation": {"band gap": "0.08 eV"}}}, "run_times": {"this_calculation": ["Our DFT code, G₀W₀@HSE06 quasiparticle energies with their ground state (8 atoms, 16 k-points, 583 bands, 100 eV screening cutoff): 50 s on 4 vCPUs (AMD EPYC).", "Our DFT code, G₀W₀@HSE06 quasiparticle energies with their ground state (8 atoms, 32 k-points, 583 bands, 100 eV screening cutoff): 40 s on 16 vCPUs (AMD EPYC).", "Our DFT code, G₀W₀@r²SCAN quasiparticle energies with their ground state, 3 runs (8 atoms, 4 k-points): from 7 s (583 bands, 100 eV screening cutoff) to 33 s (1,191 bands, 165 eV screening cutoff) on 4 vCPUs (AMD EPYC), summing to 58 s.", "Our DFT code, G₀W₀@r²SCAN quasiparticle energies with their ground state (8 atoms, 4 k-points, 2,301 bands, 260 eV screening cutoff): 44 s on 16 vCPUs (AMD EPYC).", "Our DFT code, r²SCAN+rVV10 single point with band energies (8 atoms, 36 k-points, bands at 5 k-points): 6 s on 4 vCPUs (Intel Xeon 6975P-C).", "Our DFT code, r²SCAN single point, 2 runs (8 atoms): 9 s (36 k-points) and 10 s (200 k-points) on 4 vCPUs.", "Our DFT code, r²SCAN single point with band energies, 3 runs (8 atoms, 36 k-points): from 6 s (bands at 2 k-points) to 13 s (bands at 49 k-points) on 4 vCPUs, summing to 29 s.", "Our DFT code, r²SCAN+SOC single point with band energies (8 atoms, 36 k-points, with a search for the band edges over many further k-points): 4 s on one H100 GPU."]}}